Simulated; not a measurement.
{"formula": "Mg3MoN4", "space_group": "Pmn2_1", "property": "point defect", "of": {"defect": "N vacancy", "site": ["N", "4b", 0.2305, 0.6774, 0.5976]}, "method": {"name": "HSE06 supercell at one k-point, with the atoms held where r²SCAN left them after a search in PBEsol, and corrected for its size", "program": "VASP 6.6.1, with our DFT code for the band gap and the permittivities, and pydefect 0.10.1 for the correction", "known_error": "Seven anion vacancies' levels were 0.5 eV from measured ones on average."}, "notes": ["VASP then ran HSE06 on six of the defect's structures and on the perfect cell, with the atoms held. Those are the states that were stable in r²SCAN or might become so, and the hybrid hasn't tested any other charge. The valence-band top is the perfect cell's highest level, moved by r²SCAN's step from its k-point to the true top, and the gap of 4.3 eV is HSE06's by our DFT code.", "Each charge's spin was chosen at a k-point that splits degenerate levels, and in PBEsol unless another came close there, so a higher one may be the true one.", "The remaining notes are on the crystal's structure and ground state.", "The gap in r²SCAN is typically 20 to 30% too narrow, by our tests."], "caution": "Some of these results are doubtful; see the notes after them.", "structure": {"cell": {"a": 6.726, "b": 5.816, "c": 5.229}, "sites": [["Mg", "2a", 0, 0.1612, 0], ["Mg", "4b", 0.2476, 0.3309, 0.4993], ["Mo", "2a", 0, 0.8293, 0.4906], ["N", "2a", 0, 0.1351, 0.5969], ["N", "2a", 0, 0.8266, 0.1381], ["N", "4b", 0.2305, 0.6774, 0.5976]], "relaxed_in": "r²SCAN", "starting_structure": "a calculated one from the Materials Project"}, "values": {"host_band_gap_eV": 4.25, "stable_charges": [2, 1, 0, -1], "further_charges_may_be_stable": true, "transition_levels": [{"charges": "+2/+1", "above_valence_band_eV": 0.78, "below_conduction_band_eV": 3.47}, {"charges": "+1/0", "above_valence_band_eV": 3.07, "below_conduction_band_eV": 1.19}, {"charges": "0/-1", "above_valence_band_eV": 3.63, "below_conduction_band_eV": 0.62}]}, "ground_state": {"method": "r²SCAN", "program": "our DFT code", "energy_above_hull_meV_per_atom": 0, "magnetic_order": "none"}, "notes_on_the_results": {"notes": ["Charges from +3 to −3 were calculated, in a supercell of 64 atoms whose images lie 10.3 Å apart. There, at one mean-value k-point, away from Γ, VASP relaxed 17 defect structures with PBEsol, and then, with r²SCAN, the best at each charge that the defect held. A relaxation stops, often at its first step in the second functional, once it is predicted to gain under 4 meV more in the first or 8 meV in the second, and that gain is counted. One that runs out of steps may have up to 50 meV left. The size correction (after Kumagai and Oba) uses a static permittivity of 8.6 to 10.8 by axis. Of three sites it is on the one that is lowest at a charge of +3, by 0.04 and 0.35 eV in PBEsol. Its other charges were started only there, and on another site its levels may differ.", "As the Fermi level rises through the gap, the defect's charge seems to go from +2 to +1, then 0, then −1. (+2/+1) lies 0.78 eV above the valence-band top and 3.47 eV below the conduction-band bottom. (+1/0) lies 3.07 eV above the valence-band top and 1.19 eV below the conduction-band bottom. (0/−1) lies 3.63 eV above the valence-band top and 0.62 eV below the conduction-band bottom.", "Counting from the valence-band top, the study from r²SCAN's energies, in the same gap, has (+2/+1) at 0.86 eV; (+1/0) at 3.08 eV; (0/−1) at 3.60 eV.", "At a charge of +2, with one unpaired electron and 71% of the atoms' spin on one Mo, its nearest Mo (at first 1.87 Å away) moves about 0.05 Å outwards, and its 3 nearest Mg (at first 2.10 Å away) move by 0.2 to 0.5 Å outwards. At a charge of +1, its nearest Mo (at first 1.87 Å away) moves about 0.05 Å outwards, and its 3 nearest Mg (at first 2.10 Å away) move about 0.1 Å outwards. At a charge of 0, with one unpaired electron and 75% of the atoms' spin on one Mo, its nearest Mo (at first 1.87 Å away) moves by under 0.05 Å on average, and its 3 nearest Mg (at first 2.10 Å away) move about 0.05 Å outwards. At a charge of −1, with two unpaired electrons and 77% of the atoms' spin on one Mo, its nearest Mo (at first 1.87 Å away) moves about 0.1 Å inwards, and its 3 nearest Mg (at first 2.10 Å away) move about 0.05 Å inwards.", "At a charge of +2, HSE06 leaves a force of 0.9 eV/Å, net of any in the perfect cell, on an atom, so that state might gain up to some tenths of an eV by relaxing.", "The study in r²SCAN has these doubts, which the hybrid hasn't tested. A separate search, for the crystal's doping limits, found this defect lower, with a formation energy at the valence-band top of −0.30 eV at a charge of +1 and 6.28 eV at −1, though perhaps on another site. So a stable charge or a level may be missing or wrong here.", "HSE06 often makes so wide a gap too narrow, by a few tenths of an eV or, in the widest, by over 2 eV, so levels may lie further from one edge or both than is given, and one just inside the true gap may be missed.", "The remaining notes are on the crystal's structure and ground state.", "Learned potentials relaxed some other structures of this formula and put them higher, and DFT didn't calculate them, so one may still be lower."]}, "run_times": {"this_property": ["Our DFT code, r²SCAN single point (16 atoms, 48 k-points): 7 s on 4 vCPUs (AMD EPYC 9R45).", "Our DFT code, HSE06 single point with band energies (16 atoms, 36 k-points, bands at 6 k-points): 66 s on 16 vCPUs (AMD EPYC).", "Our DFT code, r²SCAN single point with band energies (16 atoms, 108 k-points, bands at 4 k-points): 15 s on 4 vCPUs (AMD EPYC).", "Our DFT code, r²SCAN DFPT Γ-point phonons, permittivity and Born charges with their ground state (16 atoms, 48 k-points, further k-points of its own for the field's response): 91 s on 4 vCPUs (Intel Xeon 6975P-C).", "pydefect, finite-size charge corrections, 26 runs: 2 to 3 s each on 4 vCPUs, summing to 63 s.", "Its runs, timed or not, include those on the perfect crystal, and the semilocal search for the defect's structures."]}}